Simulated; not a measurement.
{"formula": "NbO(AsO4)", "space_group": "P4/n", "property": "point defect", "of": {"defect": "As on Nb's site"}, "method": {"name": "r²SCAN supercell at one k-point, searched from several starting structures in PBEsol, relaxed in VASP, given its energies by single points in our DFT code, corrected for its size, and set against HSE06's band edges", "program": "VASP 6.6.1 for the supercells' structures, with our DFT code for their energies, our DFT code for the band edges and the permittivity, and pydefect 0.10.1 for the correction", "known_error": "This sort of defect wasn't checked systematically, but donors' levels deeper than 0.1 eV were 0.4 eV from measured ones on average, and anion vacancies' 0.6 eV; formation energies were 0.5 eV off for Schottky and Frenkel pairs, nearly all in halides, and a like calculation of neutral oxygen vacancies was 0.8 eV off. All those tests but the oxygen vacancies' had VASP's energies for the supercells, and not our DFT code's. The cells weren't relaxed again in our DFT code, which would usually change the energies only slightly. A capture's relaxation and emission peak are more sensitive to that."}, "notes": ["Charges from +4 to −2 were calculated, in a supercell of 84 atoms whose images lie 10.1 Å apart. There, at one mean-value k-point, away from Γ, VASP relaxed 27 defect structures with PBEsol, and then, with r²SCAN, the best at each charge that the defect held. A relaxation stops, often at its first step in the second functional, once it is predicted to gain under 4 meV more in the first or 8 meV in the second, and that gain is counted. One that runs out of steps may have up to 50 meV left. The size correction (after Kumagai and Oba) uses a static permittivity of 7.8 to 16.2 by axis.", "The remaining notes are on the crystal's structure and ground state.", "In a wide-gap oxide of Ti, V, Nb, Ta, Mo or W, the gap in r²SCAN is typically 0 to 15% below the measured edge of absorption, by our tests."], "structure": {"origin_choice": 2, "cell": {"a": 6.569, "c": 4.083}, "sites": [["Nb", "2c", 0.25, 0.25, 0.2932], ["As", "2a", 0.25, 0.75, 0], ["O", "2c", 0.25, 0.25, 0.7257], ["O", "8g", 0.0464, 0.6974, 0.7675]], "relaxed_in": "r²SCAN", "starting_structure": "a calculated one, made by putting other elements into a structure from the Materials Project or the Crystallography Open Database and relaxing it with the learned potential PET-OMat"}, "values": {"host_band_gap_eV": 4.83, "stable_charges": [2, 1, 0, -2], "further_charges_may_be_stable": true, "transition_levels": [{"charges": "+2/+1", "above_valence_band_eV": null, "below_conduction_band_eV": null}, {"charges": "+1/0", "above_valence_band_eV": 1.82, "below_conduction_band_eV": 3.01}, {"charges": "0/-2", "above_valence_band_eV": 3.4, "below_conduction_band_eV": 1.43}], "formation_energy_with_fermi_level_at_valence_band_top_eV": {"+3": null, "+2": null, "+1": -0.43, "0": 1.39, "-1": 4.8, "-2": 8.2}, "formation_energy_with_fermi_level_in_mid_gap_eV": 1.39, "growth_for_these_energies": {"favours_the_defect": "most", "chemical_potentials_from_elements_at_0_K_eV": {"As": -1.51, "Nb": -7.77}, "in_equilibrium_with": ["O₂ gas at 1000 K and 1 bar", "solid AsO₂ from the Materials Project"]}, "opposite_growth": {"chemical_potentials_from_elements_at_0_K_eV": {"As": -0.98, "Nb": -6.54}, "in_equilibrium_with": ["solid Nb₉O₂₁(AsO₄) from the Materials Project"], "adds_to_formation_energy_eV": 0.7}, "unpaired_electrons": {"+2": null, "+1": 1, "0": 0, "-2": 0}, "capture_of_a_carrier": {"charge_before": 1, "captures": "electron", "zero_phonon_line_eV": 3.01, "relaxation_energy_eV": null, "mean_phonon_energy_meV": null, "huang_rhys_factor": null, "classical_barrier_to_nonradiative_capture_eV": null, "emission_peak_if_radiative_eV": null, "emission_width_at_300_K_eV": null}}, "ground_state": {"method": "r²SCAN", "program": "our DFT code", "energy_above_hull_meV_per_atom": 0, "magnetic_order": "none"}, "notes_on_the_results": {"notes": ["Aligned by the mean electrostatic potential, HSE06's valence-band top lies 0.76 eV below r²SCAN's, and its conduction-band bottom 0.46 eV above r²SCAN's, whose gap is 3.61 eV with the supercell's settings. Unless it is said below, a deep level stays put while those edges move, so its depth changes by that edge's shift.", "The formation energies and levels are from single points in our DFT code with r²SCAN, at the same k-point, on the structures that VASP relaxed: the perfect cell's and the defect's at charges of +3, +2, +1, 0, −1 and −2. The elements' energies are our DFT code's too, as the chemical potentials are. The structures, the spins, the orbitals that decide which states count and the relaxation that follows a capture are VASP's. So are r²SCAN's own gap and band edges above, and the energy by which the perfect crystal traps a carrier, which therefore compares only roughly with the energies here.", "The level (0/−2) takes more than one electron at once, but there the charge −1 lies 0.01 eV higher, so near that a negative U isn't shown.", "At a charge of 0, it has 5 O at 1.69 to 1.90 Å, where Nb had 5 O at 1.77 to 1.99 Å. At a charge of +1, with one unpaired electron and 84% of the atoms' spin on one O, it has 6 O at 1.81 to 1.88 Å, where Nb had 5 O at 1.77 to 1.99 Å, and lies 0.4 Å off the site. At a charge of +2, it has 5 O at 1.67 to 1.88 Å, where Nb had 5 O at 1.77 to 1.99 Å (of which 1 O is now 2.57 Å away), and lies 0.7 Å off the site, and one O atom has moved 1.8 Å off its site, and two O have formed a bond of 1.45 Å. At a charge of −2, it has 5 O at 1.75 to 2.15 Å, where Nb had 5 O at 1.77 to 1.99 Å.", "At a charge of +1 the defect can capture an electron from the conduction-band bottom, which frees 3.01 eV. The energy that the atoms then give to phonons is too sensitive to the small forces that were left on the initial structure, so it isn't given, and nor is what follows from it. Any error in HSE06's gap passes into these energies. The electron is taken from its band's edge, though by this method it first traps itself in this crystal, by 0.21 eV, which would lower the zero-phonon line by as much.", "O₂ is taken as no richer than at 1000 K and 1 bar, and all else is at 0 K. With the Fermi level near enough to the valence-band top, or less than 0.74 eV below the conduction-band bottom, its energy is below zero, so it would form until it had pushed the Fermi level back.", "At a charge of +3, where it isn't stable, the last carriers may be the band's own, which only so small a cell holds near the defect. By this method, but for the move of the valence-band top to HSE06's, the last hole at a charge of +2 is bound hardly more deeply, if at all, than one that traps itself in the perfect crystal, which gains 0.60 eV with its self-interaction avoided. So it may belong or pass to the host, and that charge may not be stable. An electron that might trap itself beside it wasn't sought. This As has no valence electron left to give once the defect's charge is 0, so at +2 the further holes are on the host's atoms. Only the nearest neighbours are listed, so longer bonds may be left out. In such a compound of Nb, HSE06's gap may be too wide as well as too narrow, and the levels' depths err with it. The edges' error also passes into the formation energies of charged states, and of those with a shallow or localised carrier.", "With two or more holes, this defect may have a lower structure than the search found, since the atoms around it can then bond or move in more ways than were tried. So the values that this is likeliest to change aren't given, and the others are for the structures that were found."]}, "run_times": {"this_property": ["Our DFT code, r²SCAN single point, 8 runs: from 6 s (14 atoms, 48 k-points) to 4.0 min (84 atoms, 1 k-point, spin-polarised, charged cell) on 4 vCPUs, summing to 14 min.", "Our DFT code, HSE06 single point with band energies (14 atoms, 45 k-points, bands at 2 k-points): 24 s on 16 vCPUs (Intel Xeon).", "Our DFT code, r²SCAN single point with band energies (14 atoms, 128 k-points, bands at 4 k-points): 11 s on 4 vCPUs (Intel Xeon).", "Our DFT code, r²SCAN DFPT Γ-point phonons, permittivity and Born charges with their ground state (14 atoms, 48 k-points, further k-points of its own for the field's response): 87 s on 4 vCPUs (AMD EPYC).", "pydefect, finite-size charge corrections, 29 runs: 1 to 4 s each on 4 vCPUs, summing to 63 s.", "Its runs, timed or not, include those on the perfect crystal, and any on an element, but not those behind its hull of competing phases."]}}